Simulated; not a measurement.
{"formula": "TiTe", "space_group": "P4/nmm", "property": "relaxed structure and formation energy", "method": {"name": "r²SCAN+rVV10", "program": "dft", "known_error": "On layered crystals in our tests, it missed measured formation enthalpies by 0.08 eV per atom and volumes by 1.9% on average. Its competing phases and elements may have used one too. Put on one zero, their energies agreed within 0.13 meV per atom in nine of ten, but about one magnetic run in fifty ended in another state."}, "notes": ["A learned potential took the relaxation's first steps, and DFT finished it. No distortion of lower symmetry was looked for, except any that an order of spins or orbitals brings, so the crystal may be unstable against one.", "The values with spin–orbit coupling rest on a further run, with no atom moved. All the others leave it out.", "The hull is built from a list of measured and predicted phases of these elements, in the same method. Most of those were relaxed by a learned potential and then loosely by DFT, which in a few left the potential's cell as it was.", "In our tests the cohesive energies of 22 transition metals missed by 0.4 eV per atom on average, and a compound carries its elements' errors in proportion.", "The states at the Fermi level are averaged over about 0.1 eV.", "The formation energy is relative to ω-Ti (lower in r²SCAN+rVV10 than its usual form) and trigonal Te."], "structure": {"origin_choice": 2, "cell": {"a": 3.571, "c": 7.094}, "sites": [["Ti", "2c", 0.25, 0.25, 0.1131], ["Te", "2c", 0.25, 0.25, 0.7137]], "relaxed_in": "r²SCAN+rVV10", "before_relaxation": {"source": "a calculated one from the Open Quantum Materials Database", "space_group": "P4/nmm", "origin_choice": 2, "cell": {"a": 3.573, "c": 7.112}, "sites": [["Ti", "2c", 0.25, 0.25, 0.1113], ["Te", "2c", 0.25, 0.25, 0.7119]]}}, "values": {"formation_energy_eV_per_atom": -0.787, "energy_above_hull_meV_per_atom": 44, "cohesive_energy_eV_per_atom": 4.5, "band_gap_eV": 0.0, "states_at_fermi_level_per_eV_per_atom": 0.47, "unenhanced_sommerfeld_coefficient_mJ_per_K2_per_mol_of_atoms": 1.1, "density_g_per_cm3": 6.44, "volume_Å3_per_atom": 22.61, "magnetic_order": "none", "formation_energy_with_spin_orbit_eV_per_atom": -0.78, "band_gap_with_spin_orbit_eV": 0.0, "states_at_fermi_level_with_spin_orbit_per_eV_per_atom": 0.46, "dimensions_of_bonding": 2, "is_polar": false, "nearest_neighbours_Å": {"Ti–Te": 2.81}, "neighbours": {"Ti": "5 Te (4 at 2.81 and 1 at 2.83 Å) and 4 Ti at 2.99 Å", "Te": "5 Ti (4 at 2.81 and 1 at 2.83 Å)"}, "lowest_mixture_of_other_formulas": [{"formula": "Ti5Te4", "space_group": "I4/m", "share_of_atoms": 0.562, "formation_energy_eV_per_atom": -0.797, "structure_is_from": "the Materials Project"}, {"formula": "Ti3Te4", "space_group": "C2/m", "share_of_atoms": 0.438, "formation_energy_eV_per_atom": -0.875, "structure_is_from": "the Materials Project"}], "energy_above_that_mixture_meV_per_atom": 44}, "measured": ["Measured on TiTe (P63/mmc): volume 20.34 Å³/atom (diffraction)."], "notes_on_the_results": {"notes": ["The strongest bonds, judged by their lengths, form layers, and the shortest contact between those is Te–Te at 3.95 Å.", "Another structure of this formula, one built by analogy with a form of ZrTe, in space group Pnma, lies 15 meV per atom below the crystal. That structure has a formation energy of −0.802 eV per atom and 21.9 Å³ per atom, and is listed with 8 atoms in its primitive cell. On its own mesh of k-points, that structure's gap is zero in r²SCAN+rVV10 (a full calculation may find another magnetic order, and a gap that differs by about 1 eV).", "No lower state came from starting with parallel or opposed spins."]}, "run_times": {"relaxation_and_ground_state": ["The learned potential PET-MAD, first guess at the structure, which DFT may not use (4 atoms): 12 s on 4 vCPUs (Intel Xeon).", "r²SCAN+rVV10 single point, 11 runs: from 6 s to 14 s (both of those: 4 atoms, 384 k-points, spin-polarised, light settings) on 4 vCPUs (AMD EPYC), summing to 97 s.", "r²SCAN+rVV10 single point (8 atoms, 192 k-points, spin-polarised, light settings): 8 s on 16 vCPUs (AMD EPYC).", "r²SCAN+rVV10 relaxation (4 atoms, 384 k-points, 7 steps): 12 s on 4 vCPUs (AMD EPYC).", "r²SCAN+rVV10 relaxation (4 atoms, 2,366 k-points, 4 steps): 13 s on 16 vCPUs (AMD EPYC).", "r²SCAN+rVV10 single point with band energies (4 atoms, 486 k-points, bands at 234 k-points): 14 s on 4 vCPUs (AMD EPYC).", "r²SCAN+rVV10 single point with density of states (4 atoms, 1,600 k-points): 12 s on 4 vCPUs (AMD EPYC).", "r²SCAN+rVV10+SOC single point with density of states (4 atoms, 1,600 k-points): 16 s on 16 vCPUs (AMD EPYC).", "Together these used 20 vCPU-minutes."]}}